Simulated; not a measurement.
{"material": "VRh on c-BN(001)", "family": "contacts to nitride semiconductors", "design": {"semiconductor": "c-BN", "face": "(001)", "contact": "VRh"}, "name": "VRh on c-BN(001)", "semiconductor": "c-BN", "semiconductor_face": "(001)", "contact": "VRh", "contact_structure": "relaxed from COD 1523175", "contact_space_group": "P4/mmm", "spin": "none, so any magnetic order is left out", "terminating_element": null, "segregated_element": null, "method": "Periodic cells of alternating semiconductor and contact, each with two interfaces and its own orientation of the contact, which takes the strain. The learned potential PET-MAD chose each cell's endings and arrangement. Our DFT code then relaxed all but the semiconductor's middle in r²SCAN (PAW, 480 eV). A barrier joins r²SCAN's Fermi level to the bulk's HSE06 band edges through the electrostatic potential in that middle, with spin–orbit coupling in the valence edge. It and the interface energy are means of the cell's two interfaces. The interface energy is against the bulk semiconductor and the strained contact, whose strain energy is the learned potential's, at the chemical potentials given, which are in the middle of any range that is left free, and against the pure element for any added atoms. That with no reservoir has each cell at the potentials that favour it least, of those that the two crystals allow. A relaxation has settled once its forces are under 0.12 eV/Å and the next step promises under 0.03 eV, or once they are under 0.35 eV/Å and two steps have gained under 0.03 eV.", "check_against_measurements": {"summary": "This method failed its comparison with measurements on such contacts. Against published electron barriers of 13 contacts on GaN and AlN, it was 1.16 eV off (root mean square), though studies of n-type and p-type layers differ by more than that among themselves. Within one study, the difference between two contacts was 1.00 eV off, which is worse than the 0.42 eV of predicting none. AlGaN₂, BN, most compounds and interface energies are unchecked. That comparison came before the search was made to favour stoichiometric faces, and a rerun of most of its cases was still worse than predicting none. The calculated gaps of GaN and AlN are 3.15 and 5.61 eV, against a measured 3.43 (Liu et al., MRS Proceedings) and 6.02 (Physical Review B 82, 075208, 2010). So these values are this method's, and aren't known to be a real contact's.", "properties": {}}, "notes": ["every interface is clean and at 0 K; the search lets the outer 3 to 4 Å of each crystal mix, which for a reactive metal can take up most or all of the contact, as that may be only 11 Å thick", "the search is short and can miss the lowest arrangement, and the barriers have no image lowering or band bending", "the k-mesh is shifted to leave out the zone's centre, so states at a band's very edge aren't sampled; a negative barrier means that the Fermi level lies in the band, and its size is rough", "VASP supplied the band edges' small steps from the k-mesh to the true extrema, and the spin–orbit shift", "in choosing the cells, any more or less N than a stoichiometric face has was priced at whichever end of the semiconductor's range of chemical potentials favours it least"], "caution": "Some of these results are doubtful; see the notes after them.", "electron_barrier_eV": 3.41, "hole_barrier_eV": 2.37, "hse06_band_gap_eV": 5.78, "interface_energy_J_per_m2": 3.36, "interface_energy_with_no_reservoir_J_per_m2": 3.68, "values_are": "means over the cells", "cells_without_a_result": 0, "barrier_standard_error_eV": 0.18, "barrier_standard_error_is": "from the difference between a cell's two interfaces", "chemical_potentials_against_the_elements_eV": {"B": -1.32, "N": -1.32, "V": -0.4, "Rh": -0.4}, "cells": [{"contact_face": "(001)", "contact_strains_percent": [5.1, 5.1], "area_angstrom2": 32.6, "formula": "B47N49Rh16V20", "electron_barrier_eV": 3.48, "hole_barrier_eV": 2.3, "interface_energy_J_per_m2": 2.8, "rough_electron_barriers_at_the_semiconductors_upper_and_lower_faces_from_the_field_in_its_middle_eV": [3.07, 3.89], "k_mesh": [6, 6, 1], "largest_force_eV_per_angstrom": 0.233, "relaxation_settled": true, "thickest_mixed_layer_angstrom": 0.0, "contact_atoms": 36, "contact_atoms_over_3.6_angstrom_from_the_semiconductors": 22, "structure_from_the_learned_potential": {"lattice_angstrom": [[2.555, 5.11, 0.0], [-5.11, 2.555, 0.0], [0.147, -0.143, 32.691]], "species": ["Rh", "Rh", "Rh", "Rh", "V", "V", "V", "V", "B", "N", "N", "N", "N", "N", "B", "B", "B", "B", "B", "N", "N", "N", "N", "N", "B", "B", "B", "B", "B", "N", "N", "N", "N", "N", "B", "B", "B", "B", "B", "N", "N", "N", "N", "N", "B", "B", "B", "B", "B", "N", "N", "N", "N", "N", "B", "B", "B", "B", "B", "N", "N", "N", "N", "N", "B", "B", "B", "B", "B", "N", "N", "N", "N", "N", "B", "B", "B", "B", "B", "N", "N", "N", "N", "N", "B", "B", "B", "B", "B", "N", "N", "N", "N", "N", "B", "B", "B", "B", "B", "N", "N", "N", "N", "B", "V", "V", "V", "V", "Rh", "Rh", "Rh", "Rh", "V", "V", "V", "V", "Rh", "Rh", "Rh", "Rh", "V", "V", "V", "V", "Rh", "Rh", "Rh", "Rh", "V", "V", "V", "V"], "cartesian_positions_angstrom": [[-3.837, 2.558, -11.677], [-2.559, 5.115, -11.672], [-0.005, 3.83, -11.274], [-1.282, 1.272, -11.062], [-1.724, 3.742, -9.593], [1.712, 3.917, -9.591], [-1.041, 6.326, -9.568], [-4.075, 3.884, -9.558], [-1.284, 1.278, -8.932], [-1.287, 5.053, -8.117], [1.285, 2.613, -8.111], [-1.286, 2.509, -8.09], [1.285, 5.156, -8.086], [-3.832, 2.548, -8.102], [-2.551, 5.109, -7.237], [0.015, 2.577, -7.232], [-0.022, 5.085, -7.234], [-5.086, 2.559, -7.21], [-2.575, 2.553, -7.21], [-2.554, 6.387, -6.309], [0.015, 1.28, -6.306], [-0.003, 3.83, -6.305], [-2.562, 3.831, -6.305], [-0.009, 6.382, -6.306], [-1.273, 1.275, -5.418], [-1.284, 3.828, -5.414], [1.281, 3.83, -5.409], [-3.83, 3.832, -5.401], [-1.279, 6.383, -5.411], [-1.279, 2.552, -4.516], [-1.283, 5.104, -4.515], [1.284, 5.111, -4.515], [-3.832, 2.548, -4.506], [-3.832, 5.109, -4.507], [0.002, 5.109, -3.616], [-2.552, 2.556, -3.61], [-2.556, 5.111, -3.607], [0.001, 0.002, -3.607], [0.0, 2.553, -3.61], [0.0, 6.387, -2.71], [-2.555, 3.832, -2.71], [-2.555, 6.387, -2.71], [0.0, 1.278, -2.71], [0.0, 3.832, -2.71], [1.278, 3.832, -1.807], [-1.278, 1.278, -1.807], [-1.278, 3.832, -1.807], [-1.278, 6.387, -1.807], [-3.832, 3.832, -1.807], [1.278, 5.11, -0.903], [-1.278, 2.555, -0.903], [-1.278, 5.11, -0.903], [-3.832, 2.555, -0.903], [-3.832, 5.11, -0.903], [-2.555, 5.11, 0.0], [0.0, 0.0, 0.0], [0.0, 2.555, 0.0], [0.0, 5.11, 0.0], [-2.555, 2.555, 0.0], [-2.555, 6.387, 0.903], [0.0, 1.278, 0.903], [0.0, 3.832, 0.903], [0.0, 6.387, 0.903], [-2.555, 3.832, 0.903], [-1.278, 3.832, 1.807], [-1.278, 6.387, 1.807], [-3.832, 3.832, 1.807], [1.278, 3.832, 1.807], [-1.278, 1.278, 1.807], [-1.278, 5.11, 2.71], [-3.832, 2.555, 2.71], [-3.832, 5.11, 2.71], [1.278, 5.11, 2.71], [-1.278, 2.555, 2.71], [-0.005, 2.558, 3.603], [0.005, 5.109, 3.601], [-2.554, 2.554, 3.606], [-2.553, 5.114, 3.601], [0.0, 0.002, 3.605], [-2.562, 3.839, 4.508], [-0.001, 3.83, 4.51], [0.001, 6.382, 4.518], [-2.552, 6.392, 4.515], [-0.007, 1.278, 4.526], [-1.283, 3.836, 5.385], [-3.834, 3.844, 5.405], [-1.268, 6.379, 5.404], [1.279, 3.828, 5.406], [-1.287, 1.27, 5.425], [-1.273, 5.095, 6.295], [-3.82, 2.543, 6.311], [-1.308, 2.565, 6.325], [1.264, 2.568, 6.326], [1.269, 5.093, 6.333], [-2.576, 2.722, 7.169], [-0.005, 4.989, 7.186], [-5.071, 2.523, 7.238], [-0.028, 2.57, 7.23], [-2.541, 5.118, 7.245], [-0.087, 1.27, 8.052], [-2.373, 6.361, 8.107], [-2.639, 3.844, 8.123], [-0.01, 3.867, 8.196], [-1.26, 1.229, 8.944], [-0.691, 5.725, 9.263], [1.514, 4.084, 9.565], [-1.458, 3.353, 9.602], [-4.007, 4.215, 9.601], [-1.141, 1.123, 11.096], [-3.689, 2.375, 11.141], [-2.382, 4.97, 11.469], [0.125, 3.68, 11.585], [2.168, 4.532, 12.941], [-0.39, 5.795, 12.968], [0.667, 1.58, 12.946], [-1.886, 2.83, 12.95], [-1.131, 1.131, 14.84], [-3.69, 2.41, 14.85], [0.145, 3.686, 14.44], [-2.413, 4.963, 14.396], [1.996, 4.103, 16.283], [-0.64, 5.426, 16.282], [0.921, 1.949, 16.285], [-1.711, 3.268, 16.283], [-1.135, 1.132, 17.745], [-3.69, 2.41, 17.905], [0.144, 3.687, 18.02], [-2.411, 4.964, 18.166], [1.953, 4.501, 19.646], [-0.294, 5.593, 19.674], [0.576, 1.784, 19.674], [-1.675, 2.875, 19.648]]}, "structure_relaxed_in_r2scan": {"lattice_angstrom": [[2.555, 5.11, 0.0], [-5.11, 2.555, 0.0], [0.064, -0.051, 32.52]], "species": ["Rh", "Rh", "Rh", "Rh", "V", "V", "V", "V", "B", "N", "N", "N", "N", "N", "B", "B", "B", "B", "B", "N", "N", "N", "N", "N", "B", "B", "B", "B", "B", "N", "N", "N", "N", "N", "B", "B", "B", "B", "B", "N", "N", "N", "N", "N", "B", "B", "B", "B", "B", "N", "N", "N", "N", "N", "B", "B", "B", "B", "B", "N", "N", "N", "N", "N", "B", "B", "B", "B", "B", "N", "N", "N", "N", "N", "B", "B", "B", "B", "B", "N", "N", "N", "N", "N", "B", "B", "B", "B", "B", "N", "N", "N", "N", "N", "B", "B", "B", "B", "B", "N", "N", "N", "N", "B", "V", "V", "V", "V", "Rh", "Rh", "Rh", "Rh", "V", "V", "V", "V", "Rh", "Rh", "Rh", "Rh", "V", "V", "V", "V", "Rh", "Rh", "Rh", "Rh", "V", "V", "V", "V"], "cartesian_positions_angstrom": [[-3.832, 2.557, -11.619], [-2.555, 5.11, -11.562], [0.001, 3.833, -11.286], [-1.277, 1.278, -11.077], [-1.69, 3.609, -9.579], [1.694, 4.06, -9.579], [-1.037, 6.3, -9.587], [-4.072, 3.921, -9.586], [-1.276, 1.277, -8.926], [-1.298, 5.04, -8.15], [1.302, 2.626, -8.149], [-1.256, 2.494, -8.064], [1.254, 5.17, -8.062], [-3.832, 2.556, -8.126], [-2.553, 5.111, -7.259], [0.03, 2.576, -7.232], [-0.029, 5.087, -7.226], [-5.09, 2.562, -7.208], [-2.574, 2.549, -7.206], [-2.547, 6.388, -6.316], [0.026, 1.288, -6.313], [0.003, 3.828, -6.315], [-2.559, 3.834, -6.317], [-0.016, 6.379, -6.31], [-1.271, 1.278, -5.424], [-1.279, 3.83, -5.419], [1.284, 3.833, -5.416], [-3.826, 3.834, -5.411], [-1.278, 6.388, -5.41], [-1.278, 2.552, -4.517], [-1.274, 5.108, -4.511], [1.285, 5.113, -4.517], [-3.83, 2.558, -4.504], [-3.828, 5.11, -4.508], [0.006, 5.109, -3.616], [-2.553, 2.554, -3.613], [-2.55, 5.11, -3.614], [0.003, 0.001, -3.612], [-0.0, 2.556, -3.616], [0.0, 6.387, -2.71], [-2.555, 3.832, -2.71], [-2.555, 6.387, -2.71], [0.0, 1.278, -2.71], [0.0, 3.832, -2.71], [1.278, 3.832, -1.807], [-1.278, 1.278, -1.807], [-1.278, 3.832, -1.807], [-1.278, 6.387, -1.807], [-3.832, 3.832, -1.807], [1.278, 5.11, -0.903], [-1.278, 2.555, -0.903], [-1.278, 5.11, -0.903], [-3.832, 2.555, -0.903], [-3.832, 5.11, -0.903], [-2.555, 5.11, 0.0], [0.0, 0.0, 0.0], [0.0, 2.555, 0.0], [0.0, 5.11, 0.0], [-2.555, 2.555, 0.0], [-2.555, 6.387, 0.903], [0.0, 1.278, 0.903], [0.0, 3.832, 0.903], [0.0, 6.387, 0.903], [-2.555, 3.832, 0.903], [-1.278, 3.832, 1.807], [-1.278, 6.387, 1.807], [-3.832, 3.832, 1.807], [1.278, 3.832, 1.807], [-1.278, 1.278, 1.807], [-1.278, 5.11, 2.71], [-3.832, 2.555, 2.71], [-3.832, 5.11, 2.71], [1.278, 5.11, 2.71], [-1.278, 2.555, 2.71], [-0.002, 2.556, 3.613], [0.001, 5.111, 3.607], [-2.555, 2.551, 3.613], [-2.554, 5.114, 3.608], [0.001, 0.0, 3.615], [-2.557, 3.839, 4.504], [-0.001, 3.833, 4.504], [0.006, 6.382, 4.52], [-2.549, 6.389, 4.514], [-0.0, 1.276, 4.526], [-1.281, 3.845, 5.392], [-3.828, 3.846, 5.413], [-1.26, 6.38, 5.416], [1.276, 3.825, 5.405], [-1.285, 1.276, 5.429], [-1.251, 5.099, 6.311], [-3.807, 2.546, 6.318], [-1.3, 2.587, 6.32], [1.266, 2.574, 6.315], [1.278, 5.083, 6.324], [-2.568, 2.713, 7.206], [0.018, 4.982, 7.209], [-5.063, 2.527, 7.211], [-0.024, 2.574, 7.205], [-2.54, 5.138, 7.234], [-0.135, 1.255, 7.994], [-2.377, 6.376, 8.086], [-2.685, 3.902, 8.101], [-0.03, 3.831, 8.22], [-1.389, 1.283, 8.751], [-0.72, 5.788, 9.284], [1.586, 4.196, 9.559], [-1.657, 3.349, 9.592], [-4.229, 4.397, 9.556], [-1.237, 1.224, 11.042], [-3.777, 2.487, 11.051], [-2.465, 5.051, 11.332], [0.044, 3.776, 11.418], [2.106, 4.665, 12.877], [-0.468, 5.92, 12.902], [0.596, 1.663, 12.9], [-1.97, 2.91, 12.911], [-1.212, 1.232, 14.751], [-3.774, 2.51, 14.791], [0.071, 3.792, 14.319], [-2.49, 5.068, 14.29], [1.881, 4.184, 16.178], [-0.698, 5.492, 16.189], [0.825, 2.072, 16.196], [-1.757, 3.38, 16.175], [-1.215, 1.227, 17.628], [-3.768, 2.503, 17.748], [0.062, 3.784, 17.946], [-2.491, 5.06, 18.05], [1.935, 4.621, 19.46], [-0.367, 5.675, 19.538], [0.494, 1.89, 19.537], [-1.804, 2.944, 19.461]]}}, {"contact_face": "(100)", "contact_strains_percent": [6.5, -6.8], "area_angstrom2": 39.2, "formula": "B51N51Rh19V19", "electron_barrier_eV": 3.57, "hole_barrier_eV": 2.21, "interface_energy_J_per_m2": 3.37, "rough_electron_barriers_at_the_semiconductors_upper_and_lower_faces_from_the_field_in_its_middle_eV": [3.42, 3.72], "k_mesh": [6, 4, 1], "largest_force_eV_per_angstrom": 0.276, "relaxation_settled": true, "thickest_mixed_layer_angstrom": 0.0, "contact_atoms": 38, "contact_atoms_over_3.6_angstrom_from_the_semiconductors": 24, "structure_from_the_learned_potential": {"lattice_angstrom": [[2.555, 5.11, 0.0], [-5.11, 5.11, 0.0], [-0.513, -1.847, 29.276]], "species": ["V", "V", "V", "V", "Rh", "Rh", "Rh", "Rh", "V", "V", "V", "B", "B", "B", "N", "N", "N", "N", "N", "N", "B", "B", "B", "B", "B", "B", "N", "N", "N", "N", "N", "N", "B", "B", "B", "B", "B", "B", "N", "N", "N", "N", "N", "N", "B", "B", "B", "B", "B", "B", "N", "N", "N", "N", "N", "N", "B", "B", "B", "B", "B", "B", "N", "N", "N", "N", "N", "N", "B", "B", "B", "B", "B", "B", "N", "N", "N", "N", "N", "N", "B", "B", "B", "B", "B", "B", "N", "N", "N", "N", "N", "N", "B", "B", "B", "B", "B", "B", "N", "N", "N", "N", "N", "N", "B", "B", "B", "B", "B", "B", "N", "N", "N", "Rh", "Rh", "Rh", "V", "V", "V", "V", "Rh", "Rh", "Rh", "Rh", "V", "V", "V", "V", "Rh", "Rh", "Rh", "Rh", "V", "V", "V", "V", "Rh", "Rh", "Rh", "Rh"], "cartesian_positions_angstrom": [[-1.156, 4.211, -10.837], [0.157, 6.826, -10.812], [-3.082, 8.102, -10.434], [-4.287, 5.616, -10.389], [-0.98, 8.625, -9.381], [-0.213, 2.405, -9.205], [0.866, 5.012, -9.128], [-1.82, 5.728, -8.946], [-2.351, 2.393, -7.846], [-4.812, 5.154, -7.818], [-2.889, 7.728, -7.846], [-0.037, 5.108, -7.213], [-0.045, 2.542, -7.14], [-2.453, 5.13, -7.098], [-2.528, 3.846, -6.339], [-0.015, 3.838, -6.347], [-2.55, 8.961, -6.326], [-0.01, 6.304, -6.294], [-2.576, 6.356, -6.278], [0.006, 1.338, -6.265], [-1.279, 8.938, -5.448], [-1.283, 6.392, -5.405], [1.307, 3.846, -5.429], [-1.287, 3.829, -5.396], [1.276, 6.367, -5.406], [-3.831, 6.392, -5.381], [-1.267, 7.67, -4.515], [-1.287, 2.55, -4.51], [-3.84, 5.106, -4.493], [-1.278, 5.101, -4.496], [1.279, 5.103, -4.505], [-3.822, 7.679, -4.502], [-0.002, -0.006, -3.604], [0.004, 2.558, -3.611], [0.0, 5.109, -3.603], [-2.553, 2.557, -3.604], [-2.556, 5.107, -3.604], [-2.547, 7.672, -3.609], [0.0, 1.278, -2.71], [0.0, 3.832, -2.71], [0.0, 6.387, -2.71], [-2.555, 3.832, -2.71], [-2.555, 6.387, -2.71], [-2.555, 8.942, -2.71], [-1.278, 8.942, -1.807], [-3.832, 6.387, -1.807], [1.278, 3.832, -1.807], [-1.278, 1.278, -1.807], [-1.278, 3.832, -1.807], [-1.278, 6.387, -1.807], [-3.832, 5.11, -0.903], [-3.832, 7.665, -0.903], [1.278, 5.11, -0.903], [-1.278, 2.555, -0.903], [-1.278, 5.11, -0.903], [-1.278, 7.665, -0.903], [-2.555, 2.555, 0.0], [-2.555, 5.11, 0.0], [-2.555, 7.665, 0.0], [0.0, 0.0, 0.0], [0.0, 2.555, 0.0], [0.0, 5.11, 0.0], [-2.555, 3.832, 0.903], [-2.555, 6.387, 0.903], [-2.555, 8.942, 0.903], [0.0, 1.278, 0.903], [0.0, 3.832, 0.903], [0.0, 6.387, 0.903], [-1.278, 1.278, 1.807], [-1.278, 3.832, 1.807], [-1.278, 6.387, 1.807], [-3.832, 3.832, 1.807], [-3.832, 6.387, 1.807], [1.278, 3.832, 1.807], [-1.278, 2.555, 2.71], [-1.278, 5.11, 2.71], [-1.278, 7.665, 2.71], [-3.832, 5.11, 2.71], [-3.832, 7.665, 2.71], [1.278, 5.11, 2.71], [-0.0, 0.0, 3.603], [0.003, 2.546, 3.606], [-0.004, 5.109, 3.604], [-2.554, 2.561, 3.601], [-2.548, 5.11, 3.606], [-2.557, 7.667, 3.609], [-2.552, 6.387, 4.518], [-0.008, 1.269, 4.513], [-2.56, 8.948, 4.514], [-2.552, 3.833, 4.51], [-0.003, 3.827, 4.508], [0.002, 6.393, 4.512], [-3.839, 6.383, 5.398], [-1.268, 6.395, 5.404], [-3.828, 3.839, 5.399], [1.265, 3.828, 5.405], [-1.273, 3.824, 5.407], [-1.281, 1.274, 5.406], [1.266, 2.551, 6.291], [-1.265, 5.092, 6.306], [-1.265, 7.687, 6.306], [-3.831, 5.093, 6.312], [1.248, 5.126, 6.309], [-1.27, 2.545, 6.346], [-2.543, 5.191, 7.169], [-2.562, 7.68, 7.196], [-0.012, 5.101, 7.207], [0.021, 2.453, 7.218], [-2.551, 2.601, 7.209], [2.536, 5.08, 7.249], [-2.539, 6.407, 8.014], [-2.64, 8.921, 8.067], [0.005, 1.235, 8.122], [0.497, 3.822, 8.856], [-0.659, 6.393, 8.913], [-2.36, 3.875, 8.969], [-0.988, 1.811, 9.624], [-3.496, 6.269, 9.658], [-2.171, 8.793, 9.911], [-0.637, 4.757, 10.756], [0.824, 2.892, 11.525], [2.033, 5.482, 11.53], [-1.599, 6.937, 11.597], [-2.93, 4.375, 11.632], [-3.569, 6.212, 13.201], [-2.341, 8.755, 13.242], [-0.299, 4.991, 12.927], [-1.63, 2.461, 12.607], [-2.385, 4.212, 14.42], [-1.107, 6.833, 14.399], [0.374, 3.109, 14.415], [1.681, 5.729, 14.403], [-3.531, 6.249, 15.593], [-2.298, 8.826, 15.594], [-0.366, 4.973, 16.072], [-1.654, 2.418, 16.08], [-2.801, 4.428, 17.275], [-1.52, 6.99, 17.191], [0.803, 2.983, 17.25], [2.069, 5.533, 17.237]]}, "structure_relaxed_in_r2scan": {"lattice_angstrom": [[2.555, 5.11, 0.0], [-5.11, 5.11, 0.0], [-0.53, -1.875, 29.267]], "species": ["V", "V", "V", "V", "Rh", "Rh", "Rh", "Rh", "V", "V", "V", "B", "B", "B", "N", "N", "N", "N", "N", "N", "B", "B", "B", "B", "B", "B", "N", "N", "N", "N", "N", "N", "B", "B", "B", "B", "B", "B", "N", "N", "N", "N", "N", "N", "B", "B", "B", "B", "B", "B", "N", "N", "N", "N", "N", "N", "B", "B", "B", "B", "B", "B", "N", "N", "N", "N", "N", "N", "B", "B", "B", "B", "B", "B", "N", "N", "N", "N", "N", "N", "B", "B", "B", "B", "B", "B", "N", "N", "N", "N", "N", "N", "B", "B", "B", "B", "B", "B", "N", "N", "N", "N", "N", "N", "B", "B", "B", "B", "B", "B", "N", "N", "N", "Rh", "Rh", "Rh", "V", "V", "V", "V", "Rh", "Rh", "Rh", "Rh", "V", "V", "V", "V", "Rh", "Rh", "Rh", "Rh", "V", "V", "V", "V", "Rh", "Rh", "Rh", "Rh"], "cartesian_positions_angstrom": [[-1.238, 4.226, -10.856], [0.102, 6.776, -10.794], [-3.144, 8.082, -10.389], [-4.353, 5.582, -10.387], [-1.042, 8.557, -9.384], [-0.218, 2.388, -9.2], [0.812, 5.002, -9.14], [-1.938, 5.692, -8.985], [-2.332, 2.438, -7.831], [-4.905, 5.142, -7.84], [-2.894, 7.704, -7.798], [-0.028, 5.124, -7.202], [-0.026, 2.544, -7.136], [-2.458, 5.124, -7.105], [-2.532, 3.85, -6.343], [-0.019, 3.851, -6.342], [-2.56, 8.953, -6.339], [-0.011, 6.314, -6.299], [-2.561, 6.346, -6.279], [0.006, 1.336, -6.275], [-1.288, 8.935, -5.462], [-1.281, 6.391, -5.414], [1.3, 3.85, -5.433], [-1.288, 3.828, -5.403], [1.28, 6.375, -5.414], [-3.834, 6.391, -5.395], [-1.273, 7.666, -4.528], [-1.287, 2.554, -4.512], [-3.836, 5.104, -4.513], [-1.28, 5.103, -4.5], [1.284, 5.108, -4.508], [-3.825, 7.681, -4.51], [0.006, -0.005, -3.612], [0.002, 2.557, -3.614], [-0.0, 5.109, -3.611], [-2.56, 2.557, -3.614], [-2.56, 5.106, -3.611], [-2.55, 7.671, -3.616], [0.0, 1.278, -2.71], [0.0, 3.832, -2.71], [0.0, 6.387, -2.71], [-2.555, 3.832, -2.71], [-2.555, 6.387, -2.71], [-2.555, 8.942, -2.71], [-1.278, 8.942, -1.807], [-3.832, 6.387, -1.807], [1.278, 3.832, -1.807], [-1.278, 1.278, -1.807], [-1.278, 3.832, -1.807], [-1.278, 6.387, -1.807], [-3.832, 5.11, -0.903], [-3.832, 7.665, -0.903], [1.278, 5.11, -0.903], [-1.278, 2.555, -0.903], [-1.278, 5.11, -0.903], [-1.278, 7.665, -0.903], [-2.555, 2.555, 0.0], [-2.555, 5.11, 0.0], [-2.555, 7.665, 0.0], [0.0, 0.0, 0.0], [0.0, 2.555, 0.0], [0.0, 5.11, 0.0], [-2.555, 3.832, 0.903], [-2.555, 6.387, 0.903], [-2.555, 8.942, 0.903], [0.0, 1.278, 0.903], [0.0, 3.832, 0.903], [0.0, 6.387, 0.903], [-1.278, 1.278, 1.807], [-1.278, 3.832, 1.807], [-1.278, 6.387, 1.807], [-3.832, 3.832, 1.807], [-3.832, 6.387, 1.807], [1.278, 3.832, 1.807], [-1.278, 2.555, 2.71], [-1.278, 5.11, 2.71], [-1.278, 7.665, 2.71], [-3.832, 5.11, 2.71], [-3.832, 7.665, 2.71], [1.278, 5.11, 2.71], [-0.003, -0.002, 3.612], [-0.0, 2.558, 3.611], [-0.0, 5.116, 3.612], [-2.555, 2.552, 3.61], [-2.552, 5.108, 3.613], [-2.555, 7.668, 3.614], [-2.554, 6.387, 4.515], [0.001, 1.277, 4.51], [-2.56, 8.945, 4.513], [-2.552, 3.828, 4.51], [0.001, 3.835, 4.509], [0.001, 6.392, 4.519], [-3.837, 6.385, 5.417], [-1.27, 6.392, 5.413], [-3.832, 3.84, 5.411], [1.268, 3.833, 5.415], [-1.271, 3.83, 5.412], [-1.277, 1.278, 5.42], [1.267, 2.552, 6.301], [-1.263, 5.092, 6.311], [-1.262, 7.682, 6.307], [-3.834, 5.097, 6.324], [1.262, 5.126, 6.321], [-1.279, 2.558, 6.349], [-2.542, 5.148, 7.188], [-2.564, 7.691, 7.2], [-0.006, 5.109, 7.211], [0.019, 2.49, 7.242], [-2.557, 2.596, 7.211], [2.543, 5.089, 7.259], [-2.53, 6.406, 8.003], [-2.649, 8.928, 8.068], [0.022, 1.247, 8.138], [0.48, 3.863, 8.885], [-0.654, 6.374, 8.973], [-2.402, 3.844, 9.0], [-1.024, 1.782, 9.589], [-3.464, 6.221, 9.617], [-2.206, 8.698, 9.892], [-0.706, 4.699, 10.769], [0.744, 2.816, 11.514], [1.98, 5.4, 11.488], [-1.681, 6.885, 11.603], [-2.986, 4.33, 11.661], [-3.672, 6.165, 13.218], [-2.417, 8.703, 13.256], [-0.366, 4.945, 12.956], [-1.723, 2.386, 12.564], [-2.464, 4.163, 14.424], [-1.181, 6.776, 14.401], [0.305, 3.09, 14.419], [1.603, 5.707, 14.395], [-3.604, 6.211, 15.551], [-2.39, 8.794, 15.584], [-0.447, 4.94, 16.118], [-1.728, 2.382, 16.081], [-2.899, 4.414, 17.26], [-1.619, 6.965, 17.174], [0.727, 2.908, 17.241], [1.983, 5.491, 17.215]]}}, {"contact_face": "(110)", "contact_strains_percent": [-0.4, -6.0], "area_angstrom2": 26.1, "formula": "B40N40Rh14V14", "electron_barrier_eV": 3.29, "hole_barrier_eV": 2.49, "interface_energy_J_per_m2": 3.8, "rough_electron_barriers_at_the_semiconductors_upper_and_lower_faces_from_the_field_in_its_middle_eV": [3.23, 3.35], "k_mesh": [6, 6, 1], "largest_force_eV_per_angstrom": 0.45, "relaxation_settled": false, "thickest_mixed_layer_angstrom": 0.0, "contact_atoms": 28, "contact_atoms_over_3.6_angstrom_from_the_semiconductors": 16, "structure_from_the_learned_potential": {"lattice_angstrom": [[5.11, 0.0, 0.0], [0.0, 5.11, 0.0], [2.198, 1.034, 33.01]], "species": ["V", "V", "Rh", "Rh", "Rh", "V", "V", "Rh", "N", "N", "B", "B", "B", "B", "N", "N", "N", "N", "B", "B", "B", "B", "N", "N", "N", "N", "B", "B", "B", "B", "N", "N", "N", "N", "B", "B", "B", "B", "N", "N", "N", "N", "B", "B", "B", "B", "N", "N", "N", "N", "B", "B", "B", "B", "N", "N", "N", "N", "B", "B", "B", "B", "N", "N", "N", "N", "B", "B", "B", "B", "N", "N", "N", "N", "B", "B", "B", "B", "N", "N", "N", "N", "B", "B", "B", "B", "N", "N", "Rh", "V", "V", "Rh", "Rh", "Rh", "V", "V", "V", "V", "Rh", "Rh", "V", "V", "Rh", "Rh", "V", "V", "Rh", "Rh"], "cartesian_positions_angstrom": [[4.61, 0.444, -13.248], [2.547, 3.487, -13.332], [5.163, 3.09, -13.326], [2.043, 0.854, -13.316], [3.543, 2.152, -11.518], [1.0, 1.908, -11.251], [2.547, 4.543, -10.946], [5.096, 4.293, -10.789], [2.518, 1.146, -9.908], [0.0, 1.123, -9.829], [1.506, 3.848, -9.017], [3.812, 1.246, -9.039], [3.611, 3.86, -9.023], [1.277, 1.23, -8.976], [3.82, 2.562, -8.169], [1.289, 2.555, -8.139], [1.294, 5.081, -8.073], [3.812, 5.098, -8.093], [5.106, 2.567, -7.239], [2.559, 2.544, -7.207], [5.106, 5.086, -7.214], [2.557, 5.101, -7.174], [-0.004, 1.275, -6.333], [5.102, 3.822, -6.315], [2.556, 1.274, -6.309], [2.558, 3.815, -6.302], [3.835, 1.278, -5.409], [1.274, 1.275, -5.413], [1.273, 3.824, -5.405], [3.834, 3.826, -5.4], [1.275, 5.106, -4.512], [3.828, -0.003, -4.512], [1.274, 2.548, -4.51], [3.84, 2.552, -4.51], [2.558, 2.555, -3.612], [2.552, 0.001, -3.611], [5.113, 2.555, -3.605], [5.107, 0.001, -3.614], [2.555, 3.832, -2.71], [2.555, 1.278, -2.71], [5.11, 3.832, -2.71], [5.11, 1.278, -2.71], [3.832, 1.278, -1.807], [3.832, 3.832, -1.807], [1.278, 1.278, -1.807], [1.278, 3.832, -1.807], [3.832, 2.555, -0.903], [3.832, 5.11, -0.903], [1.278, 2.555, -0.903], [1.278, 5.11, -0.903], [0.0, 0.0, 0.0], [0.0, 2.555, 0.0], [2.555, 0.0, 0.0], [2.555, 2.555, 0.0], [0.0, 1.278, 0.903], [0.0, 3.832, 0.903], [2.555, 1.278, 0.903], [2.555, 3.832, 0.903], [1.278, 3.832, 1.807], [1.278, 1.278, 1.807], [3.832, 3.832, 1.807], [3.832, 1.278, 1.807], [1.278, 5.11, 2.71], [1.278, 2.555, 2.71], [3.832, 5.11, 2.71], [3.832, 2.555, 2.71], [2.551, 2.55, 3.598], [2.552, 0.004, 3.6], [0.005, 2.553, 3.612], [0.004, -0.001, 3.612], [2.557, 3.83, 4.499], [2.55, 1.279, 4.508], [0.004, 3.83, 4.509], [0.007, 1.276, 4.524], [3.837, 3.83, 5.374], [3.817, 1.283, 5.39], [1.281, 3.836, 5.399], [1.296, 1.284, 5.427], [3.824, 5.11, 6.261], [3.824, 2.56, 6.269], [1.299, 5.105, 6.336], [1.29, 2.568, 6.352], [5.084, -0.0, 7.152], [5.077, 2.574, 7.209], [2.591, 2.722, 7.211], [2.596, 4.929, 7.225], [4.958, 3.879, 8.052], [4.998, 1.288, 8.049], [3.083, 1.204, 8.967], [3.261, 3.707, 9.152], [0.641, 0.072, 9.399], [0.919, 2.66, 9.565], [2.114, 4.11, 11.438], [4.232, 2.015, 11.44], [4.622, 4.57, 11.399], [1.785, 1.436, 11.436], [0.507, 0.285, 13.516], [3.47, 3.24, 13.514], [3.058, 0.633, 13.536], [0.886, 2.796, 13.491], [4.666, 4.458, 15.567], [1.725, 1.511, 15.602], [2.118, 4.098, 15.566], [4.349, 1.928, 15.563], [3.462, 3.233, 17.577], [0.57, 0.348, 17.618], [0.865, 2.853, 17.686], [3.081, 0.633, 17.621]]}, "structure_relaxed_in_r2scan": {"lattice_angstrom": [[5.11, 0.0, 0.0], [0.0, 5.11, 0.0], [2.262, 0.968, 32.927]], "species": ["V", "V", "Rh", "Rh", "Rh", "V", "V", "Rh", "N", "N", "B", "B", "B", "B", "N", "N", "N", "N", "B", "B", "B", "B", "N", "N", "N", "N", "B", "B", "B", "B", "N", "N", "N", "N", "B", "B", "B", "B", "N", "N", "N", "N", "B", "B", "B", "B", "N", "N", "N", "N", "B", "B", "B", "B", "N", "N", "N", "N", "B", "B", "B", "B", "N", "N", "N", "N", "B", "B", "B", "B", "N", "N", "N", "N", "B", "B", "B", "B", "N", "N", "N", "N", "B", "B", "B", "B", "N", "N", "Rh", "V", "V", "Rh", "Rh", "Rh", "V", "V", "V", "V", "Rh", "Rh", "V", "V", "Rh", "Rh", "V", "V", "Rh", "Rh"], "cartesian_positions_angstrom": [[4.619, 0.426, -13.212], [2.276, 3.559, -13.204], [4.956, 3.108, -13.402], [2.025, 0.906, -13.378], [3.509, 2.086, -11.547], [0.994, 1.924, -11.263], [2.649, 4.586, -10.924], [5.116, 4.276, -10.857], [2.525, 1.162, -9.918], [0.003, 1.138, -9.85], [1.483, 3.843, -9.036], [3.821, 1.241, -9.032], [3.646, 3.853, -9.019], [1.276, 1.234, -8.995], [3.835, 2.56, -8.165], [1.297, 2.558, -8.15], [1.288, 5.078, -8.097], [3.809, 5.088, -8.092], [5.121, 2.575, -7.25], [2.564, 2.547, -7.227], [5.102, 5.092, -7.231], [2.549, 5.106, -7.191], [-0.002, 1.278, -6.34], [5.106, 3.832, -6.322], [2.56, 1.28, -6.315], [2.558, 3.82, -6.31], [3.838, 1.279, -5.42], [1.275, 1.275, -5.423], [1.274, 3.82, -5.412], [3.835, 3.828, -5.411], [1.281, 5.104, -4.518], [3.835, 0.001, -4.519], [1.28, 2.544, -4.51], [3.832, 2.55, -4.521], [2.561, 2.554, -3.605], [2.559, 0.001, -3.608], [5.106, 2.555, -3.61], [5.112, -0.0, -3.611], [2.555, 3.832, -2.71], [2.555, 1.278, -2.71], [5.11, 3.832, -2.71], [5.11, 1.278, -2.71], [3.832, 1.278, -1.807], [3.832, 3.832, -1.807], [1.278, 1.278, -1.807], [1.278, 3.832, -1.807], [3.832, 2.555, -0.903], [3.832, 5.11, -0.903], [1.278, 2.555, -0.903], [1.278, 5.11, -0.903], [0.0, 0.0, 0.0], [0.0, 2.555, 0.0], [2.555, 0.0, 0.0], [2.555, 2.555, 0.0], [0.0, 1.278, 0.903], [0.0, 3.832, 0.903], [2.555, 1.278, 0.903], [2.555, 3.832, 0.903], [1.278, 3.832, 1.807], [1.278, 1.278, 1.807], [3.832, 3.832, 1.807], [3.832, 1.278, 1.807], [1.278, 5.11, 2.71], [1.278, 2.555, 2.71], [3.832, 5.11, 2.71], [3.832, 2.555, 2.71], [2.552, 2.561, 3.61], [2.551, 0.009, 3.611], [0.004, 2.558, 3.615], [0.004, 0.009, 3.614], [2.547, 3.84, 4.51], [2.545, 1.287, 4.514], [0.005, 3.839, 4.511], [0.008, 1.282, 4.533], [3.83, 3.834, 5.387], [3.812, 1.287, 5.406], [1.276, 3.829, 5.42], [1.298, 1.279, 5.445], [3.803, 5.111, 6.288], [3.819, 2.567, 6.287], [1.286, 5.098, 6.342], [1.282, 2.562, 6.36], [5.072, 0.004, 7.166], [5.072, 2.565, 7.21], [2.58, 2.685, 7.227], [2.572, 4.971, 7.246], [4.96, 3.874, 8.068], [4.963, 1.29, 8.087], [3.022, 1.187, 9.001], [3.302, 3.645, 9.176], [0.618, 0.035, 9.39], [0.821, 2.628, 9.579], [2.092, 4.135, 11.416], [4.24, 1.913, 11.49], [4.628, 4.472, 11.416], [1.831, 1.464, 11.443], [0.514, 0.279, 13.49], [3.425, 3.147, 13.494], [3.094, 0.515, 13.516], [0.85, 2.831, 13.46], [4.677, 4.421, 15.529], [1.738, 1.486, 15.513], [2.101, 4.092, 15.536], [4.352, 1.861, 15.504], [3.438, 3.208, 17.547], [0.498, 0.242, 17.584], [0.853, 2.769, 17.568], [3.048, 0.618, 17.536]]}}, {"contact_face": "(100)", "contact_strains_percent": [5.6, -6.0], "area_angstrom2": 39.2, "formula": "B52N52Rh20V23", "electron_barrier_eV": 3.29, "hole_barrier_eV": 2.5, "interface_energy_J_per_m2": 3.49, "rough_electron_barriers_at_the_semiconductors_upper_and_lower_faces_from_the_field_in_its_middle_eV": [2.71, 3.86], "k_mesh": [6, 4, 1], "largest_force_eV_per_angstrom": 0.194, "relaxation_settled": true, "thickest_mixed_layer_angstrom": 0.0, "contact_atoms": 43, "contact_atoms_over_3.6_angstrom_from_the_semiconductors": 27, "structure_from_the_learned_potential": {"lattice_angstrom": [[5.11, 0.0, 0.0], [0.0, 7.665, 0.0], [1.479, -0.921, 30.739]], "species": ["V", "V", "V", "V", "Rh", "Rh", "Rh", "Rh", "V", "V", "V", "B", "B", "B", "N", "N", "N", "N", "N", "N", "B", "B", "B", "B", "B", "B", "N", "N", "N", "N", "N", "N", "B", "B", "B", "B", "B", "B", "N", "N", "N", "N", "N", "N", "B", "B", "B", "B", "B", "B", "N", "N", "N", "N", "N", "N", "B", "B", "B", "B", "B", "B", "N", "N", "N", "N", "N", "N", "B", "B", "B", "B", "B", "B", "N", "N", "N", "N", "N", "N", "B", "B", "B", "B", "B", "B", "N", "N", "N", "N", "N", "N", "B", "B", "B", "B", "B", "B", "N", "N", "N", "N", "N", "N", "B", "B", "B", "B", "B", "B", "N", "N", "N", "N", "B", "V", "V", "V", "V", "Rh", "Rh", "Rh", "Rh", "V", "V", "V", "V", "Rh", "Rh", "Rh", "Rh", "V", "V", "V", "V", "Rh", "Rh", "Rh", "Rh", "V", "V", "V", "V", "Rh", "Rh", "Rh", "Rh"], "cartesian_positions_angstrom": [[5.099, 6.621, -10.52], [2.542, 2.934, -10.486], [2.54, 6.572, -10.46], [5.095, 2.872, -10.426], [3.783, 0.848, -9.221], [1.318, 0.865, -9.236], [3.84, 4.847, -8.943], [1.266, 4.845, -8.946], [2.554, 2.694, -7.84], [5.108, 2.652, -7.792], [5.116, 7.502, -7.674], [2.555, 0.123, -7.282], [2.552, 5.097, -7.222], [-0.003, 5.032, -7.191], [2.553, 6.421, -6.424], [0.001, 1.251, -6.333], [2.555, 1.274, -6.318], [2.554, 3.919, -6.265], [-0.0, 6.261, -6.253], [0.0, 3.858, -6.251], [1.276, 1.286, -5.446], [3.836, 1.284, -5.447], [1.277, 6.375, -5.408], [3.834, 6.373, -5.408], [3.826, 3.839, -5.389], [1.284, 3.841, -5.388], [1.276, 7.661, -4.524], [3.832, 7.659, -4.525], [1.278, 2.553, -4.512], [3.83, 2.551, -4.512], [3.815, 5.116, -4.489], [1.292, 5.118, -4.487], [2.555, -0.0, -3.618], [2.555, 2.55, -3.613], [2.555, 5.111, -3.59], [5.11, -0.0, -3.618], [5.11, 2.552, -3.614], [5.109, 5.118, -3.599], [2.555, 1.278, -2.71], [2.555, 3.832, -2.71], [2.555, 6.387, -2.71], [5.11, 1.278, -2.71], [5.11, 3.832, -2.71], [5.11, 6.387, -2.71], [3.832, 6.387, -1.807], [3.832, 1.278, -1.807], [3.832, 3.832, -1.807], [1.278, 6.387, -1.807], [1.278, 1.278, -1.807], [1.278, 3.832, -1.807], [3.832, 7.665, -0.903], [3.832, 2.555, -0.903], [3.832, 5.11, -0.903], [1.278, 7.665, -0.903], [1.278, 2.555, -0.903], [1.278, 5.11, -0.903], [0.0, 5.11, 0.0], [0.0, 0.0, 0.0], [0.0, 2.555, 0.0], [2.555, 5.11, 0.0], [2.555, 0.0, 0.0], [2.555, 2.555, 0.0], [0.0, 6.387, 0.903], [0.0, 1.278, 0.903], [0.0, 3.832, 0.903], [2.555, 6.387, 0.903], [2.555, 1.278, 0.903], [2.555, 3.832, 0.903], [1.278, 3.832, 1.807], [1.278, 6.387, 1.807], [1.278, 1.278, 1.807], [3.832, 3.832, 1.807], [3.832, 6.387, 1.807], [3.832, 1.278, 1.807], [1.278, 5.11, 2.71], [1.278, 7.665, 2.71], [1.278, 2.555, 2.71], [3.832, 5.11, 2.71], [3.832, 7.665, 2.71], [3.832, 2.555, 2.71], [2.555, 2.557, 3.602], [2.555, 5.109, 3.602], [2.554, -0.0, 3.601], [0.001, 2.559, 3.602], [0.001, 5.108, 3.602], [0.002, 0.0, 3.598], [2.553, 3.832, 4.51], [0.003, 1.284, 4.513], [0.004, 6.382, 4.514], [2.556, 1.282, 4.51], [0.001, 3.832, 4.516], [2.556, 6.383, 4.512], [3.843, 1.256, 5.389], [3.844, 6.409, 5.39], [3.829, 3.833, 5.4], [1.273, 1.258, 5.394], [1.273, 6.408, 5.395], [1.278, 3.833, 5.41], [3.847, 0.001, 6.297], [1.297, 7.665, 6.296], [3.824, 2.58, 6.324], [3.822, 5.085, 6.324], [1.273, 5.067, 6.354], [1.275, 2.597, 6.352], [2.552, 5.354, 7.049], [2.554, 2.313, 7.052], [2.579, 0.0, 7.23], [0.028, 0.0, 7.233], [5.077, 2.519, 7.313], [5.074, 5.142, 7.314], [2.584, 1.302, 8.067], [0.038, 6.423, 8.065], [0.039, 1.241, 8.067], [2.583, 6.361, 8.065], [4.829, 3.833, 8.695], [3.928, 1.762, 9.477], [3.926, 5.91, 9.48], [1.306, 1.728, 9.52], [1.302, 5.947, 9.52], [2.762, 3.837, 10.417], [0.221, 3.845, 10.753], [2.678, -0.01, 10.919], [0.119, -0.006, 10.933], [4.013, 5.693, 12.199], [4.012, 1.975, 12.164], [1.45, 5.704, 12.207], [1.45, 1.965, 12.171], [2.736, 3.829, 13.399], [2.74, 0.007, 13.545], [0.183, 3.83, 13.53], [0.183, 0.006, 13.556], [1.459, 1.926, 14.843], [1.459, 5.743, 14.881], [4.014, 1.929, 14.84], [4.013, 5.739, 14.874], [2.738, 3.801, 16.184], [2.74, 0.04, 16.213], [0.185, 3.798, 16.242], [0.185, 0.041, 16.221], [1.46, 1.919, 17.648], [1.461, 5.746, 17.502], [4.013, 1.926, 17.618], [4.014, 5.745, 17.498], [2.739, 3.864, 18.942], [2.74, -0.027, 18.888], [0.187, 3.866, 18.966], [0.184, -0.029, 18.898]]}, "structure_relaxed_in_r2scan": {"lattice_angstrom": [[5.11, 0.0, 0.0], [0.0, 7.665, 0.0], [1.488, -0.927, 30.688]], "species": ["V", "V", "V", "V", "Rh", "Rh", "Rh", "Rh", "V", "V", "V", "B", "B", "B", "N", "N", "N", "N", "N", "N", "B", "B", "B", "B", "B", "B", "N", "N", "N", "N", "N", "N", "B", "B", "B", "B", "B", "B", "N", "N", "N", "N", "N", "N", "B", "B", "B", "B", "B", "B", "N", "N", "N", "N", "N", "N", "B", "B", "B", "B", "B", "B", "N", "N", "N", "N", "N", "N", "B", "B", "B", "B", "B", "B", "N", "N", "N", "N", "N", "N", "B", "B", "B", "B", "B", "B", "N", "N", "N", "N", "N", "N", "B", "B", "B", "B", "B", "B", "N", "N", "N", "N", "N", "N", "B", "B", "B", "B", "B", "B", "N", "N", "N", "N", "B", "V", "V", "V", "V", "Rh", "Rh", "Rh", "Rh", "V", "V", "V", "V", "Rh", "Rh", "Rh", "Rh", "V", "V", "V", "V", "Rh", "Rh", "Rh", "Rh", "V", "V", "V", "V", "Rh", "Rh", "Rh", "Rh"], "cartesian_positions_angstrom": [[5.108, 6.619, -10.579], [2.552, 2.949, -10.558], [2.536, 6.554, -10.483], [5.103, 2.915, -10.41], [3.786, 0.818, -9.183], [1.314, 0.868, -9.21], [3.837, 4.871, -8.952], [1.262, 4.841, -8.975], [2.563, 2.674, -7.829], [5.095, 2.653, -7.762], [5.135, 7.434, -7.72], [2.56, 0.135, -7.286], [2.549, 5.084, -7.229], [-0.001, 5.048, -7.186], [2.548, 6.42, -6.43], [0.002, 1.249, -6.347], [2.554, 1.273, -6.326], [2.551, 3.919, -6.27], [-0.004, 6.268, -6.246], [-0.002, 3.868, -6.251], [1.271, 1.284, -5.459], [3.838, 1.282, -5.46], [1.278, 6.381, -5.411], [3.824, 6.383, -5.414], [3.82, 3.839, -5.396], [1.284, 3.838, -5.395], [1.278, 7.664, -4.528], [3.83, 7.662, -4.527], [1.277, 2.552, -4.518], [3.829, 2.551, -4.521], [3.816, 5.12, -4.492], [1.291, 5.118, -4.489], [2.553, -0.0, -3.622], [2.554, 2.549, -3.619], [2.554, 5.111, -3.598], [5.11, -0.002, -3.624], [5.107, 2.553, -3.622], [5.108, 5.118, -3.607], [2.555, 1.278, -2.71], [2.555, 3.832, -2.71], [2.555, 6.387, -2.71], [5.11, 1.278, -2.71], [5.11, 3.832, -2.71], [5.11, 6.387, -2.71], [3.832, 6.387, -1.807], [3.832, 1.278, -1.807], [3.832, 3.832, -1.807], [1.278, 6.387, -1.807], [1.278, 1.278, -1.807], [1.278, 3.832, -1.807], [3.832, 7.665, -0.903], [3.832, 2.555, -0.903], [3.832, 5.11, -0.903], [1.278, 7.665, -0.903], [1.278, 2.555, -0.903], [1.278, 5.11, -0.903], [0.0, 5.11, 0.0], [0.0, 0.0, 0.0], [0.0, 2.555, 0.0], [2.555, 5.11, 0.0], [2.555, 0.0, 0.0], [2.555, 2.555, 0.0], [0.0, 6.387, 0.903], [0.0, 1.278, 0.903], [0.0, 3.832, 0.903], [2.555, 6.387, 0.903], [2.555, 1.278, 0.903], [2.555, 3.832, 0.903], [1.278, 3.832, 1.807], [1.278, 6.387, 1.807], [1.278, 1.278, 1.807], [3.832, 3.832, 1.807], [3.832, 6.387, 1.807], [3.832, 1.278, 1.807], [1.278, 5.11, 2.71], [1.278, 7.665, 2.71], [1.278, 2.555, 2.71], [3.832, 5.11, 2.71], [3.832, 7.665, 2.71], [3.832, 2.555, 2.71], [2.554, 2.551, 3.609], [2.554, 5.106, 3.609], [2.553, 0.0, 3.608], [0.001, 2.556, 3.611], [0.001, 5.106, 3.611], [0.002, -0.001, 3.607], [2.553, 3.828, 4.513], [0.006, 1.281, 4.517], [0.005, 6.381, 4.515], [2.551, 1.279, 4.517], [0.001, 3.83, 4.521], [2.551, 6.382, 4.51], [3.842, 1.256, 5.403], [3.84, 6.407, 5.401], [3.827, 3.833, 5.416], [1.27, 1.254, 5.42], [1.272, 6.403, 5.416], [1.28, 3.834, 5.428], [3.842, -0.001, 6.299], [1.291, 7.659, 6.307], [3.823, 2.572, 6.316], [3.824, 5.094, 6.317], [1.275, 5.069, 6.354], [1.274, 2.595, 6.348], [2.557, 5.339, 7.066], [2.555, 2.329, 7.064], [2.576, 0.001, 7.241], [0.015, 0.003, 7.245], [5.071, 2.524, 7.308], [5.07, 5.148, 7.312], [2.578, 1.303, 8.057], [0.035, 6.416, 8.06], [0.031, 1.258, 8.054], [2.582, 6.365, 8.059], [4.802, 3.835, 8.689], [3.912, 1.785, 9.448], [3.917, 5.889, 9.453], [1.29, 1.718, 9.496], [1.3, 5.973, 9.512], [2.807, 3.837, 10.315], [0.264, 3.851, 10.77], [2.709, 0.008, 10.88], [0.142, 0.018, 10.919], [4.073, 5.688, 12.192], [4.078, 2.004, 12.164], [1.505, 5.714, 12.214], [1.515, 1.984, 12.178], [2.772, 3.843, 13.372], [2.799, 0.013, 13.508], [0.221, 3.839, 13.534], [0.235, 0.013, 13.541], [1.476, 1.907, 14.85], [1.48, 5.778, 14.838], [4.044, 1.929, 14.846], [4.046, 5.756, 14.861], [2.762, 3.822, 16.121], [2.754, 0.031, 16.172], [0.213, 3.819, 16.228], [0.2, 0.033, 16.202], [1.484, 1.883, 17.608], [1.485, 5.782, 17.449], [4.04, 1.902, 17.53], [4.039, 5.785, 17.496], [2.761, 3.85, 18.84], [2.764, -0.006, 18.863], [0.21, 3.858, 18.908], [0.206, -0.009, 18.887]]}}], "notes_on_the_results": {"notes": ["the relaxation of cell 3 stopped before it had settled, so those values aren't a fully relaxed interface's", "the search could add or remove atoms at the chemical potentials given, as if from a reservoir, and the interface energy includes what that gained; had the two crystals been their only source, with pure elements left over, the same cells would give 3.68 J/m², or less if those elements reacted in turn"]}, "run_times": ["structure search with the learned potential PET-MAD, 6 runs (108 to 147 atoms): 640 to 1,102 s each on 16 vCPUs (AMD EPYC).", "r²SCAN relaxation in our DFT code, 4 runs (108 to 147 atoms): 332 to 632 s each on 16 vCPUs (Intel Xeon).", "r²SCAN single point in our DFT code (132 atoms): 1,051 s on 16 vCPUs (Intel Xeon).", "r²SCAN single point in our DFT code, 3 runs (108 to 147 atoms): 109 to 185 s each on 16 vCPUs (Intel Xeon)."]}